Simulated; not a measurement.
{"formula": "BiB4O6(OH)3", "space_group": "P-1", "property": "Bader charges", "method": {"name": "r²SCAN+rVV10, with Bader's analysis of the density", "program": "our DFT code", "known_error": "In our tests on over 100 crystals, our DFT code's and VASP's mean charges of an element differed by 0.01 e in the median, and by about 0.3 e at most, in perchlorates, where our DFT code's match a calculation with all the electrons."}, "notes": ["Sites are numbered by element in the order of the structure's list, and are given only where an element's atoms differ by 0.05 e or more.", "A Bader charge is not an oxidation state: in a salt it's usually smaller, and in an alloy it also counts how the atoms share the space.", "Our own script averages the atoms' charges, and gives any maximum of the density on a bond between two like atoms of a non-metal or metalloid to those atoms.", "The values leave out spin–orbit coupling.", "The remaining notes are on the crystal's structure and ground state.", "Without spin–orbit coupling, a wide gap in r²SCAN+rVV10 of an oxide of Bi is typically within about 10% of the measured edge of absorption.", "With spin–orbit coupling a gap in r²SCAN+rVV10 is usually too narrow, so it needn't be nearer the real one than the gap without."], "structure": {"cell": {"a": 4.272, "b": 8.506, "c": 10.426, "alpha": 113.29, "beta": 101.49, "gamma": 90.74}, "sites": [["Bi", "2i", 0.1663, 0.3275, 0.0448], ["H", "2i", 0.0519, 0.3569, 0.785], ["H", "2i", 0.0864, 0.9168, 0.3893], ["H", "2i", 0.4646, 0.5587, 0.3979], ["B", "2i", 0.0093, 0.1108, 0.2441], ["B", "2i", 0.114, 0.7862, 0.5122], ["B", "2i", 0.2508, 0.6231, 0.6543], ["B", "2i", 0.4546, 0.95, 0.1356], ["O", "2i", 0.0219, 0.103, 0.3848], ["O", "2i", 0.0854, 0.721, 0.751], ["O", "2i", 0.1199, 0.4395, 0.8852], ["O", "2i", 0.1365, 0.8039, 0.3905], ["O", "2i", 0.2223, 0.031, 0.8656], ["O", "2i", 0.2448, 0.6447, 0.5284], ["O", "2i", 0.3163, 0.7866, 0.0603], ["O", "2i", 0.3196, 0.093, 0.2086], ["O", "2i", 0.4192, 0.4985, 0.6776]], "relaxed_in": "r²SCAN+rVV10", "starting_structure": "a calculated one from the Open Quantum Materials Database"}, "values": {"mean_charges_e": {"Bi": 2.09, "H": 0.65, "B": 2.43, "O": -1.53}, "charges_of_unlike_sites_e": {"O1": -1.61, "O2": -1.62, "O3": -1.25, "O4": -1.47, "O5": -1.6, "O6": -1.63, "O7": -1.48, "O8": -1.63, "O9": -1.46}, "mean_basin_volumes_Å3": {"Bi": 18.4, "H": 1.6, "B": 1.4, "O": 15.4}}, "ground_state": {"method": "r²SCAN+rVV10", "program": "our DFT code", "energy_above_hull_meV_per_atom": 15, "magnetic_order": "none"}, "run_times": {"this_property": ["Our DFT code, r²SCAN+rVV10 single point with Bader charges (34 atoms, 128 k-points): 31 s on 16 vCPUs (AMD EPYC)."]}}